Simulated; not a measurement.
{"material": "amorphous Ni₄₈Zr₂₇P₂₅", "family": "amorphous metals", "design": {"base": "Ni", "second": "P", "second_percent": 25, "third": "Zr", "third_percent": 27, "fourth": null, "fourth_percent": 0}, "nominal_atomic_percent": {"Ni": 48.0, "P": 25.0, "Zr": 27.0}, "method": "The learned potential PET-MAD-S 1.6 cooled 6 melts of about 100 atoms (starting temperature 2000 to 2300 K) at 22 to 25 K/ps, with its pressure corrected to DFT's, to 45% of their starting temperature, and then to 300 K in a few ps. r²SCAN then relaxed each glass's atoms and volume at 0 K. So fast a quench leaves more disorder than a real glass has, and the composition may really crystallise or unmix. VASP then calculated the cells in r²SCAN at one k-point, without spin. A cell counts as relaxed if no force is over 0.15 eV/Å. A learned potential proposes how the ions follow a strain, and directions in which it slides are pinned. That can leave one cell's modulus a fifth too high. The moduli are Voigt's averages, an upper bound. Neighbours are counted within the mean of their solid-angle shells (but within 0.4 Å of the sum of their covalent radii for a pair of B or P with B, Si, P or Ge), and their means are over the atoms. The mean bond length averages each kind of bond's median. In the list of neighbours alone, the pairs of Zr with any metal are instead counted up to the first minimum in each pair's radial distribution function, pooled over our metallic glasses: 3.74 Å for Ni–Zr and 4.18 Å for Zr–Zr. Those minima are broad, and cutoffs that were 0.1 Å shorter would lower the count around Zr by 2%. The longest of those pairs needn't touch. The solid-angle shells leave out a large atom's furthest neighbours, so the mean coordination number is under this list's average of 12.5, and the mean bond length is shorter than it would be over this list's pairs. Counts up to those minima weren't in the check against measurements. The formation energy is from the elements' crystals and molecules, whose runs had their own cutoff and k-meshes, with no correction.", "check_against_measurements": {"summary": "Against measurements on amorphous metals, this method's mean error, and its root-mean-square error in a change, were: density 3% high and 9% (31 cases); Young's modulus 9% low and 17% (58 cases, and 2 with no value). Over amorphous materials of all sorts, they were 1% high and 2% for 50 bond lengths, and 1% high and 13% for 53 coordination numbers. No formation energy or thermal conductivity was compared. Magnetisations were compared almost only for alloys rich in Fe, Co and Ni. The spins start parallel, so a dilute alloy can keep a moment here and really be no ferromagnet, as Co₄₅Y₅₅ did, with 0.12 T.", "properties": {"density": {"bar": "missed, with an error in a change of 9%, against a bar of 5.5% and 80% for predicting no change", "least_change_taken_as_resolved": "10%"}, "Young's modulus": {"bar": "missed, with an error in a change of 17% (20% among films), against a bar of 11% and 81% for predicting no change", "least_change_taken_as_resolved": "22%"}}}, "density_g_per_cm3": {"mean": 7.15, "standard_error": 0.013, "cells": 6}, "youngs_modulus_gpa": null, "mean_coordination": {"mean": 11.157, "standard_error": 0.051, "cells": 6}, "mean_bond_length_angstrom": {"mean": 2.667, "standard_error": 0.001, "cells": 6}, "formation_energy_ev_per_atom": {"mean": -0.757, "standard_error": 0.006, "cells": 6}, "reuss_lower_bound_on_youngs_modulus_gpa": null, "neighbours": {"Ni": {"Ni": {"number": 4.569, "median_distance_angstrom": 2.583}, "P": {"number": 2.375, "median_distance_angstrom": 2.254}, "Zr": {"number": 4.587, "median_distance_angstrom": 2.847}}, "P": {"Ni": {"number": 4.56, "median_distance_angstrom": 2.254}, "Zr": {"number": 4.5, "median_distance_angstrom": 2.765}}, "Zr": {"Ni": {"number": 8.154, "median_distance_angstrom": 2.847}, "P": {"number": 4.167, "median_distance_angstrom": 2.765}, "Zr": {"number": 5.16, "median_distance_angstrom": 3.548}}}, "notes_on_the_results": {"why_null": "Values of youngs_modulus_gpa and reuss_lower_bound_on_youngs_modulus_gpa that aren't known to be sound are left out."}, "run_times": ["melt and quench on the learned potential PET-MAD-S 1.6 (with VASP's single points, to correct its pressure), 6 runs (96 to 104 atoms): 5,518 to 6,196 s each on 4 vCPUs (AMD EPYC).", "r²SCAN relaxation in VASP, 6 runs (96 to 104 atoms): 1,186 to 2,487 s each on 16 vCPUs (AMD EPYC, Intel Xeon).", "r²SCAN elastic constants in VASP, 6 runs (96 to 104 atoms): 1,213 to 1,967 s each on 16 vCPUs (AMD EPYC, Intel Xeon)."]}